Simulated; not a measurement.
{"conductor": "CoSi (B20)", "space_group": "P2_13 (198)", "shape": "a free-standing (110) film with both faces ending in Si that, as cut, lies 0.58 Å above the next layer, of Co and Si", "atoms_in_the_bare_cut's_repeat": "Co8Si8", "nominal_thickness_nm_at_r²SCAN's_lattice": 0.62, "series": ["The (110) films of CoSi (B20) with both faces ending in Si that, as cut, lies 0.58 Å above the next layer, of Co and Si", "Conductors' bare films of about 0.7 nm in thickness"], "about": "The ballistic conductance counts the channels that are open along the current, with the atoms at rest. It's the most that this perfect periodic structure could pass, with ideal contacts, and isn't a resistivity: a real line conducts far less once it's longer than a mean free path, and roughness can scatter its surface's states most.", "method": "Plane-wave PAW DFT in VASP, in r²SCAN, PBEsol and RPBE, at 450 eV, with the datasets Si and Co, about 15 Å of vacuum and no dipole correction. The structure is r²SCAN's, and in PBEsol and RPBE it's scaled evenly to that method's own bulk volume, without being relaxed again. The self-consistent run, which gives the work function, has a Gaussian smearing of 0.06 eV, and k-points that span 60 Å or more. In its fixed potential we took the bands and their slopes at 410 k-points in r²SCAN, on a mesh that is 2 times as fine near the Fermi level. Our own script then continued each level linearly across its cell of that mesh, found the chemical potential at 300 K, and averaged the number of open channels over the electrons' energies. The bulk's values are calculated likewise, along the same direction. The nominal thickness is that of a layer that holds the conductor's atoms at the bulk's mean volume for an atom. The excess energy is at 0 K, over as much of the bulk crystal as its atoms make. 1 fΩ m² is 10⁻¹⁵ Ω m², and one quantum is 77.5 µS.", "structure_found_by": "It's a flat cut through the crystal. It keeps r²SCAN's bulk lattice along its plane, in the shortest repeat. PBEsol relaxed all its atoms, both as cut and from a shaken start with no symmetry. The shaken one ended no lower, to within 6 meV, so r²SCAN then relaxed the other. Longer repeats and other packings weren't searched, so it needn't be the lowest form, and a real film might reconstruct or break up. r²SCAN's relaxation has 0.1 eV of smearing, and k-points that span 40 Å or more. With those it also tried a start with parallel moments and one with mixed signs. The cell is 0.285 eV lower with moments, so it was relaxed again with them, and the other methods start from those. Each method's final run also started from larger moments, whose state is taken, with no further relaxation, if it's over 3 meV lower. Another magnetic order may be lower still.", "tests": "Our sums gave free electrons' exact conductance within 1% in one, two and three dimensions, but they can miscount at a node or a small gap, usually upwards, unless the mesh there is very fine. Several metals' bulk conductances are within about 1% of those that a second code, our DFT code, gave by another method, and CoSi's and CuAl2's within 3%. A finer mesh moved most tested bulks' by at most about 1%. In seven films, of Cu, Ru, Mo, NiAl, MoP, CoSi and NbAs, a cutoff of 600 eV, 5 Å more vacuum, denser k-points or a finer mesh for the bands moved r²SCAN's conductance by at most 1.1%, its excess energy by 0.4% and its work function by 0.03 eV (0.7%). ", "lab_check": "The conductance hasn't been checked against measurements. The work functions missed our check, on 24 clean faces of ten elements, in films of 1.5 nm or more, against Derry, Kern and Worth's recommended values (as arXiv:1902.07811 quotes them). On average r²SCAN's were 0.28 eV (5.9%) off, PBEsol's 0.20 eV (4.2%) and RPBE's 0.41 eV (8.7%), mostly too low, where our mark was 5%. Their changes between faces were 38 to 43% off, against a mark of 35%, though about 89% had the right sign.", "doubts": ["Some of these results are doubtful; see the notes after them."], "results": {"r²SCAN": {"ballistic_conductance_along": {"[001]": {"in_quanta_of_2e2_over_h_per_nm_of_width": 1.76, "per_area_of_the_cross_section_per_fOhm_m2": 0.22, "the_bulk's_per_fOhm_m2": 0.0657, "over_the_bulk's": 3.35, "quanta_with_the_chemical_potential_shifted_by_eV": {"-0.2": 1.68, "-0.1": 1.69, "+0.1": 1.83, "+0.2": 2.28}, "percent_in_the_up_spin": 100, "conductivity_over_the_bulk's_if_all_states_had_one_lifetime": 7.53}, "[1-10]": {"in_quanta_of_2e2_over_h_per_nm_of_width": 1.29, "per_area_of_the_cross_section_per_fOhm_m2": 0.161, "the_bulk's_per_fOhm_m2": 0.0659, "over_the_bulk's": 2.45, "quanta_with_the_chemical_potential_shifted_by_eV": {"-0.2": 1.9, "-0.1": 1.49, "+0.1": 1.22, "+0.2": 1.85}, "percent_in_the_up_spin": 100, "conductivity_over_the_bulk's_if_all_states_had_one_lifetime": 4.23}}, "density_of_states_at_the_chemical_potential_per_eV_and_atom_of_the_conductor": 0.143, "the_bulk's_density_of_states": 0.141, "work_function_eV": 5.04, "excess_energy_eV_per_atom": 0.435, "excess_energy_per_nominal_surface_J_m2": 2.05, "moments_in_the_atoms'_spheres_muB": {"least": -0.02, "most": 1.06, "sum": 4.44}}, "PBEsol": {"lengths_scaled_by": 1.0007, "ballistic_conductance_along": {"[001]": {"in_quanta_of_2e2_over_h_per_nm_of_width": 3.85, "per_area_of_the_cross_section_per_fOhm_m2": 0.481, "the_bulk's_per_fOhm_m2": 0.0757, "over_the_bulk's": 6.36, "quanta_with_the_chemical_potential_shifted_by_eV": {"-0.2": 2.16, "-0.1": 3.41, "+0.1": 3.32, "+0.2": 3.4}, "percent_in_the_up_spin": 55, "conductivity_over_the_bulk's_if_all_states_had_one_lifetime": 6.6}, "[1-10]": {"in_quanta_of_2e2_over_h_per_nm_of_width": 3.15, "per_area_of_the_cross_section_per_fOhm_m2": 0.394, "the_bulk's_per_fOhm_m2": 0.0761, "over_the_bulk's": 5.18, "quanta_with_the_chemical_potential_shifted_by_eV": {"-0.2": 1.21, "-0.1": 2.42, "+0.1": 3.47, "+0.2": 3.78}, "percent_in_the_up_spin": 71, "conductivity_over_the_bulk's_if_all_states_had_one_lifetime": 5.51}}, "density_of_states_at_the_chemical_potential_per_eV_and_atom_of_the_conductor": 0.754, "the_bulk's_density_of_states": 0.159, "work_function_eV": 5.06, "excess_energy_eV_per_atom": 0.504, "excess_energy_per_nominal_surface_J_m2": 2.38, "moments_in_the_atoms'_spheres_muB": {"least": 0.0, "most": 0.3, "sum": 1.16}}, "RPBE": {"lengths_scaled_by": 1.0161, "ballistic_conductance_along": {"[001]": {"in_quanta_of_2e2_over_h_per_nm_of_width": 2.9, "per_area_of_the_cross_section_per_fOhm_m2": 0.356, "the_bulk's_per_fOhm_m2": 0.0754, "over_the_bulk's": 4.73, "quanta_with_the_chemical_potential_shifted_by_eV": {"-0.2": 2.64, "-0.1": 2.14, "+0.1": 3.3, "+0.2": 3.63}, "percent_in_the_up_spin": 50, "conductivity_over_the_bulk's_if_all_states_had_one_lifetime": 4.87}, "[1-10]": {"in_quanta_of_2e2_over_h_per_nm_of_width": 2.77, "per_area_of_the_cross_section_per_fOhm_m2": 0.341, "the_bulk's_per_fOhm_m2": 0.0755, "over_the_bulk's": 4.52, "quanta_with_the_chemical_potential_shifted_by_eV": {"-0.2": 2.27, "-0.1": 2.44, "+0.1": 2.38, "+0.2": 2.92}, "percent_in_the_up_spin": 69, "conductivity_over_the_bulk's_if_all_states_had_one_lifetime": 5.39}}, "density_of_states_at_the_chemical_potential_per_eV_and_atom_of_the_conductor": 0.804, "the_bulk's_density_of_states": 0.172, "work_function_eV": 4.87, "excess_energy_eV_per_atom": 0.395, "excess_energy_per_nominal_surface_J_m2": 1.8, "moments_in_the_atoms'_spheres_muB": {"least": -0.01, "most": 0.62, "sum": 2.44}}, "PBEsol+SOC": {"no_result": "It's magnetic in PBEsol, and we added spin–orbit coupling only where there are no moments."}}, "agreement_on_the_conductance_per_area": {"[001]": {"range_across_methods_as_percent_of_their_mean": 74, "it_is": "above the bulk's in every method"}, "[1-10]": {"range_across_methods_as_percent_of_their_mean": 78, "it_is": "above the bulk's in every method"}}, "inside_the_film": {"about": "In r²SCAN. The shares of the conductance along [001] weigh each state by its projections on the atoms' spheres, which favour d orbitals.", "layers": 12, "spacings_of_the_top_layers_in_the_bulk_and_here_A": [[0.58, 0.568], [0.647, 0.59], [0.256, 0.209]], "percent_of_the_conductance_by_layer_from_the_top": [["Si", 3.9], ["CoSi", 18.3], ["Co", 6.4], ["Co", 11.1], ["CoSi", 9.3], ["Si", 1.1], ["Si", 1.1], ["CoSi", 9.3], ["Co", 11.1], ["Co", 6.4], ["CoSi", 18.3], ["Si", 3.9]]}, "structure_in_r²SCAN": {"repeat_A": [[4.3833, 0.0, 0.0], [0.0, 6.199, 0.0]], "currents'_directions": {"[001]": [1.0, 0.0, 0.0], "[1-10]": [0.0, 1.0, 0.0]}, "atoms_A": [["Si", 5.927, 4.507, 7.558], ["Si", 5.019, 2.096, 8.091], ["Co", 3.753, 3.952, 8.16], ["Co", 7.189, 1.627, 8.716], ["Co", 5.045, -0.016, 8.925], ["Si", 7.273, 5.642, 9.475], ["Co", 5.94, 3.767, 9.734], ["Si", 3.688, 3.127, 10.253], ["Si", 5.88, 1.523, 10.547], ["Si", 5.082, 5.206, 11.325], ["Co", 3.748, 0.882, 11.066], ["Co", 7.237, 4.665, 11.875], ["Co", 4.997, 3.022, 12.084], ["Si", 7.21, 2.553, 12.709], ["Co", 5.945, 0.697, 12.64], ["Si", 3.735, 0.143, 13.242]], "their_moments_muB": [-0.02, -0.02, 0.51, 1.06, 0.38, -0.02, 0.36, -0.02, -0.02, -0.02, 0.36, 0.38, 1.06, -0.02, 0.51, -0.02]}, "notes_on_the_results": {"doubts": ["It has moments in r²SCAN, unlike the bulk in these runs. r²SCAN tends to overestimate a metal's moments, so they may be too large or spurious.", "The methods differ by over half on the largest moment, which is part of their spread."]}, "run_times": ["r²SCAN relaxation of a bulk crystal, in VASP, 2 runs (8 atoms): 38 to 70 s each on 16 vCPUs (AMD EPYC).", "r²SCAN bands of a bulk crystal, in VASP (8 atoms): 986 s on 32 vCPUs (Intel Xeon).", "PBEsol relaxation of a bulk crystal, in VASP, 2 runs (8 atoms): 15 to 37 s each on 16 vCPUs (AMD EPYC).", "PBEsol bands of a bulk crystal, in VASP (8 atoms): 560 s on 32 vCPUs (AMD EPYC).", "RPBE relaxation of a bulk crystal, in VASP, 2 runs (8 atoms): 25 to 71 s each on 16 vCPUs (AMD EPYC).", "RPBE bands of a bulk crystal, in VASP (8 atoms): 476 s on 32 vCPUs (Intel Xeon).", "PBEsol bands with spin–orbit coupling of a bulk crystal, in VASP (8 atoms): 2,521 s on 32 vCPUs (AMD EPYC).", "PBEsol relaxation of a film, in VASP, 2 runs (16 atoms): 336 to 786 s each on 16 vCPUs (Intel Xeon).", "r²SCAN relaxation of a film, in VASP, 2 runs (16 atoms): 503 to 1,192 s each on 16 vCPUs (AMD EPYC).", "r²SCAN single point of a film, in VASP, 3 runs (16 atoms): 932 to 1,999 s each on 16 vCPUs (AMD EPYC, Intel Xeon).", "r²SCAN relaxation of a film, in VASP, which ended unfinished (16 atoms): 2,053 s on 16 vCPUs (AMD EPYC).", "r²SCAN bands of a film, in VASP (16 atoms): 22,784 s on 16 vCPUs (Intel Xeon).", "r²SCAN single point of a bulk crystal, in VASP (8 atoms): 328 s on 16 vCPUs (AMD EPYC).", "PBEsol bands of a film, in VASP (16 atoms): 1,638 s on 16 vCPUs (AMD EPYC).", "PBEsol single point of a film, in VASP (16 atoms): 517 s on 16 vCPUs (AMD EPYC).", "PBEsol single point of a bulk crystal, in VASP (8 atoms): 201 s on 16 vCPUs (AMD EPYC).", "RPBE bands of a film, in VASP (16 atoms): 1,566 s on 16 vCPUs (AMD EPYC).", "RPBE single point of a film, in VASP (16 atoms): 395 s on 16 vCPUs (Intel Xeon).", "RPBE single point of a bulk crystal, in VASP (8 atoms): 239 s on 16 vCPUs (AMD EPYC)."]}